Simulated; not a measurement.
{"material": "amorphous SiO₂/largely crystalline HfO₂ with an oxide layer of 75% Mo and 25% La", "family": "dipole layers between amorphous silica and largely crystalline hafnia", "design": {"dopant": "Mo", "codopant": "La", "share": 25}, "added_cations_1e14_per_cm2": {"La": 1.81, "Mo": 5.44}, "method": "Learned potentials made this structure. NEP89 quenched the two films, and PET-MAD relaxed them, and then, with every mass set to 25 u, melted the middle of the stack at 5000 K, held it at 3200 K for 4.5 ps, cooled it to 1400 K in 9 ps and then to 100 K, and relaxed it. r²SCAN at 500 eV (PAW, Γ point, dipole correction) then relaxed it for up to 12 steps, towards 0.12 eV/Å. Atoms tagged 0 stayed where the potentials put them, and those tagged 2 moved as one body. The undoped stacks' and crystalline oxides' values were calculated beforehand in the DFT code, with the same PAW files. A threshold shift is the vacuum step of a blank, which is the same stack with a layer of HfO₂, less this stack's.", "check_against_measurements": "This method missed its check: for six elements, differences between mean shifts were 0.32 V off, where 0.25 was allowed and predicting no change gives 0.44. That supports a large change's direction, and not its size. The other quantities are unchecked. No measured shift was compared for Mo.", "limits": "There is no silicon channel, gate metal or fixed charge, and the layer was put at the interface by hand. The potentials have no explicit long-range electrostatics. PET-MAD's energies favour large dipoles more than r²SCAN's do, so it probably exaggerates differences between layers. The slab's free faces can set its gap. The melt's height is fixed by an assumed volume for each oxide, which the added thickness mostly repeats.", "note": "This is one small glass. Its step scatters from glass to glass by 0.6 to 1.2 V, depending on the layer, so only the mean of many is a prediction. A state's shares are as the DFT code divides it among the atoms, and another division would give other shares.", "zero_of_the_shifts": "The blank only adds HfO₂ to HfO₂, which should shift nothing, yet its vacuum step lies 0.26 ± 0.05 V from that of the stack with no layer, for an unknown cause. So the zero of these shifts is unsure by about that much, and those from the blank were mostly more negative than the measured ones.", "threshold_shift_of_all_cells_V": {"mean": -0.326, "standard_error": 0.084, "cells": 125, "mean_from_the_stack_with_no_layer": -0.053}, "r2SCAN": {"vacuum_step_hafnia_less_silica_eV": -2.187, "slab_gap_eV": 1.805, "highest_filled_state_shares": {"Si": 0.04, "O": 0.94, "Hf": 0.0, "Mo": 0.02, "La": 0.0}, "lowest_empty_state_shares": {"Si": 0.0, "O": 0.35, "Hf": 0.03, "Mo": 0.6, "La": 0.01}, "threshold_shift_V": 0.678, "largest_force_left_eV_per_angstrom": 0.051, "dopants": {"La": {"effective_coordination_number": 7.54, "oxygen_bond_angstrom": 2.491, "share_of_its_oxygens_on_Si": 0.0, "share_of_its_oxygens_on_Hf": 0.69}, "Mo": {"effective_coordination_number": 4.18, "oxygen_bond_angstrom": 1.803, "share_of_its_oxygens_on_Si": 0.22, "share_of_its_oxygens_on_Hf": 0.41}}, "Si_O_Si_bridges": 44, "oxygens_on_one_Si": 8, "O_O_bonds": 0}, "structure_from_the_learned_potentials": {"cell_angstrom": [10.5, 10.5, 31.0], "elements": "Si O O O O O O Si O Si O O Si O Si Si O O O O O O O Si O Si Si Si O Si O O Si O Si O O O Si Si O O O O O O Si Si O O O O O O Si Si O O O O O Si Si O O O O Si O Si O Si O Hf Hf O Hf Hf Hf O O Hf Hf O O Hf Hf O Hf O O O O O O O Hf O Hf Hf O O O Hf O O O O O O Hf O O Hf O O O Hf O O O Hf O O O Hf O Hf O O O O O O O Hf Hf O Hf Hf O O O O O Mo O Mo Mo O O La O Mo O O O O O O O O Mo O O O O La O Mo O O O", "tags": "00010101010100010110011010101001110000010110100111100011001011001011111012222121222122121121212221111221221122111111122222211221112121211221211111111111111111111111111111111", "positions_angstrom": [[4.192, 7.309, 6.616], [10.113, 2.678, 7.292], [5.676, 0.878, 5.494], [2.224, 3.752, 13.981], [7.445, 2.252, 7.0], [2.085, 7.814, 13.579], [2.158, 2.069, 6.77], [5.54, 10.192, 11.094], [2.629, 6.923, 6.388], [9.009, 7.249, 13.852], [1.363, 6.406, 8.717], [2.409, 5.336, 10.873], [7.486, 5.762, 8.95], [6.693, 7.176, 8.837], [5.198, 10.013, 6.313], [8.359, 0.284, 10.108], [8.448, 8.192, 6.75], [7.755, 5.246, 10.459], [6.937, 3.338, 12.771], [10.499, 6.681, 6.349], [5.989, 3.708, 5.626], [2.646, 2.41, 11.434], [1.302, 7.743, 11.064], [3.377, 1.341, 7.566], [1.201, 10.056, 12.405], [1.363, 6.176, 7.089], [0.064, 0.64, 11.922], [5.959, 2.256, 6.376], [4.722, 1.866, 13.275], [1.162, 3.162, 7.452], [6.44, 9.789, 7.334], [3.778, 5.834, 13.018], [1.215, 6.281, 10.327], [9.364, 10.3, 11.249], [8.837, 1.728, 7.597], [5.156, 6.067, 6.257], [8.263, 9.516, 9.152], [6.666, 4.734, 7.996], [5.213, 7.354, 9.454], [8.994, 5.119, 11.536], [4.788, 8.552, 5.71], [4.629, 1.02, 10.849], [4.805, 6.224, 10.504], [4.737, 2.256, 7.476], [6.949, 0.414, 10.82], [1.644, 3.34, 9.008], [6.424, 5.077, 6.402], [5.684, 0.626, 13.766], [9.312, 3.654, 12.1], [5.143, 0.028, 15.207], [9.539, 6.985, 15.352], [8.926, 6.031, 8.267], [8.643, 1.626, 9.204], [3.774, 10.405, 6.982], [4.224, 2.294, 11.779], [3.899, 5.28, 11.491], [4.245, 7.67, 8.214], [7.83, 5.786, 5.902], [5.24, 8.819, 10.291], [1.404, 4.589, 6.766], [8.659, 6.034, 12.858], [1.039, 8.446, 12.509], [8.938, 6.659, 6.756], [8.978, 0.225, 6.984], [9.911, 1.466, 13.138], [2.813, 1.052, 9.064], [10.301, 5.663, 10.763], [1.937, 2.065, 10.026], [0.581, 1.422, 10.583], [3.146, 6.765, 14.199], [4.643, 3.841, 11.456], [8.029, 9.513, 7.542], [9.476, 0.307, 16.814], [9.612, 1.497, 25.079], [4.365, 9.33, 23.978], [0.866, 7.891, 25.503], [6.114, 1.495, 25.08], [2.53, 5.566, 17.607], [9.612, 6.746, 25.078], [0.41, 2.63, 15.748], [2.614, 8.214, 23.686], [7.862, 9.333, 23.982], [2.614, 6.743, 25.075], [4.532, 7.692, 14.499], [0.86, 5.451, 25.445], [0.864, 4.08, 23.977], [9.61, 5.555, 21.283], [7.858, 5.453, 25.452], [2.543, 0.338, 21.339], [0.857, 9.454, 21.846], [7.865, 2.645, 25.505], [2.785, 1.924, 20.273], [6.114, 2.966, 23.69], [0.125, 1.786, 18.78], [7.865, 7.895, 25.506], [4.363, 7.892, 25.504], [7.862, 4.083, 23.98], [5.776, 1.957, 20.532], [9.68, 0.317, 21.453], [6.24, 0.307, 21.366], [8.256, 8.419, 18.252], [2.614, 2.963, 23.685], [4.362, 2.642, 25.504], [9.712, 7.057, 17.318], [7.859, 0.204, 25.454], [9.602, 0.244, 23.494], [6.004, 4.629, 19.891], [2.299, 7.031, 19.164], [0.866, 2.642, 25.503], [2.609, 0.239, 23.493], [2.673, 5.643, 21.237], [8.202, 5.775, 17.58], [7.217, 3.366, 18.141], [6.338, 5.256, 17.999], [7.236, 1.052, 13.932], [4.319, 4.529, 21.918], [2.387, 9.611, 19.766], [0.864, 9.33, 23.977], [9.612, 8.218, 23.69], [6.109, 0.243, 23.494], [0.86, 0.201, 25.447], [4.364, 4.081, 23.977], [2.61, 5.489, 23.492], [8.143, 1.489, 21.138], [4.266, 6.974, 21.098], [6.114, 6.744, 25.079], [6.108, 5.492, 23.492], [5.888, 5.84, 21.443], [9.531, 4.037, 19.891], [9.609, 7.066, 19.744], [4.364, 0.201, 25.45], [7.794, 4.329, 21.839], [6.115, 8.216, 23.69], [4.392, 9.981, 21.76], [9.601, 5.493, 23.493], [1.122, 2.978, 20.195], [7.361, 3.119, 20.202], [9.613, 2.968, 23.69], [2.614, 1.494, 25.077], [0.892, 8.228, 20.054], [4.363, 5.45, 25.448], [0.927, 6.746, 21.459], [7.994, 9.441, 21.739], [0.889, 4.273, 21.815], [2.293, 4.536, 19.549], [6.119, 7.379, 15.272], [7.496, 7.918, 14.173], [7.773, 8.173, 19.921], [0.214, 0.071, 17.932], [2.686, 6.162, 15.606], [6.22, 5.704, 15.731], [4.322, 8.34, 19.01], [0.707, 1.544, 21.602], [8.306, 2.63, 13.458], [3.342, 8.821, 16.644], [9.933, 9.866, 19.694], [10.036, 8.201, 13.077], [4.44, 0.405, 17.875], [2.875, 1.197, 15.111], [1.778, 0.371, 17.151], [0.45, 5.522, 17.446], [4.474, 6.024, 17.875], [2.098, 2.832, 15.386], [2.788, 3.66, 16.849], [5.49, 9.902, 12.704], [8.481, 3.453, 14.992], [6.403, 9.49, 19.82], [9.382, 3.603, 17.265], [0.458, 8.638, 17.866], [3.69, 10.492, 16.4], [6.116, 8.218, 16.756], [7.831, 6.851, 21.402], [6.428, 6.99, 19.404]]}, "structure_after_r2SCAN": {"cell_angstrom": [10.5, 10.5, 31.0], "elements": "Si O O O O O O Si O Si O O Si O Si Si O O O O O O O Si O Si Si Si O Si O O Si O Si O O O Si Si O O O O O O Si Si O O O O O O Si Si O O O O O Si Si O O O O Si O Si O Si O Hf Hf O Hf Hf Hf O O Hf Hf O O Hf Hf O Hf O O O O O O O Hf O Hf Hf O O O Hf O O O O O O Hf O O Hf O O O Hf O O O Hf O O O Hf O Hf O O O O O O O Hf Hf O Hf Hf O O O O O Mo O Mo Mo O O La O Mo O O O O O O O O Mo O O O O La O Mo O O O", "tags": "00010101010100010110011010101001110000010110100111100011001011001011111012222121222122121121212221111221221122111111122222211221112121211221211111111111111111111111111111111", "positions_angstrom": [[4.192, 7.309, 6.616], [10.113, 2.678, 7.292], [5.676, 0.878, 5.494], [2.448, 3.751, 13.835], [7.445, 2.252, 7.0], [2.233, 7.882, 13.519], [2.158, 2.069, 6.77], [5.561, 10.173, 11.062], [2.629, 6.923, 6.388], [9.13, 7.261, 13.73], [1.363, 6.406, 8.717], [2.429, 5.29, 10.857], [7.486, 5.762, 8.95], [6.693, 7.176, 8.837], [5.198, 10.013, 6.313], [8.367, 0.288, 10.101], [8.448, 8.192, 6.75], [7.774, 5.245, 10.452], [7.022, 3.473, 12.827], [10.499, 6.681, 6.349], [5.989, 3.708, 5.626], [2.668, 2.379, 11.427], [1.471, 7.751, 11.004], [3.377, 1.341, 7.566], [1.265, 10.08, 12.34], [1.363, 6.176, 7.089], [0.1, 0.649, 11.891], [5.959, 2.256, 6.376], [4.873, 1.889, 13.187], [1.162, 3.162, 7.452], [6.44, 9.789, 7.334], [3.885, 5.841, 12.933], [1.271, 6.281, 10.314], [9.358, 10.332, 11.268], [8.837, 1.728, 7.597], [5.156, 6.067, 6.257], [8.263, 9.516, 9.152], [6.666, 4.734, 7.996], [5.213, 7.354, 9.454], [9.035, 5.127, 11.487], [4.788, 8.552, 5.71], [4.608, 0.963, 10.817], [4.83, 6.178, 10.447], [4.737, 2.256, 7.476], [6.943, 0.435, 10.78], [1.644, 3.34, 9.008], [6.424, 5.077, 6.402], [5.834, 0.652, 13.673], [9.376, 3.639, 11.99], [5.385, 0.074, 15.148], [9.701, 7.0, 15.212], [8.926, 6.031, 8.267], [8.643, 1.626, 9.204], [3.774, 10.405, 6.982], [4.259, 2.267, 11.719], [3.936, 5.241, 11.426], [4.245, 7.67, 8.214], [7.83, 5.786, 5.902], [5.243, 8.792, 10.302], [1.404, 4.589, 6.766], [8.712, 6.002, 12.834], [1.179, 8.467, 12.426], [8.938, 6.659, 6.756], [8.978, 0.225, 6.984], [10.015, 1.509, 13.113], [2.813, 1.052, 9.064], [10.339, 5.732, 10.771], [1.943, 2.066, 10.014], [0.583, 1.422, 10.543], [3.307, 6.816, 14.087], [4.676, 3.803, 11.373], [8.029, 9.513, 7.542], [9.739, 0.219, 16.588], [9.906, 1.473, 24.858], [4.658, 9.306, 23.757], [1.159, 7.868, 25.282], [6.407, 1.471, 24.859], [2.79, 5.536, 17.439], [9.906, 6.722, 24.857], [0.66, 2.593, 15.592], [2.908, 8.19, 23.465], [8.156, 9.309, 23.761], [2.907, 6.719, 24.854], [4.712, 7.711, 14.36], [1.153, 5.427, 25.224], [1.157, 4.056, 23.756], [9.901, 5.52, 21.075], [8.152, 5.429, 25.231], [2.83, 0.309, 21.116], [1.138, 9.428, 21.636], [8.158, 2.622, 25.284], [3.059, 1.878, 20.032], [6.407, 2.942, 23.469], [0.37, 1.764, 18.561], [8.158, 7.871, 25.285], [4.656, 7.868, 25.283], [8.155, 4.059, 23.759], [6.042, 1.952, 20.347], [9.962, 0.297, 21.236], [6.53, 0.296, 21.149], [8.531, 8.406, 18.076], [2.907, 2.939, 23.464], [4.655, 2.618, 25.283], [9.953, 7.057, 17.148], [8.152, 0.18, 25.233], [9.895, 0.22, 23.274], [6.311, 4.627, 19.664], [2.587, 6.98, 19.027], [1.159, 2.618, 25.282], [2.902, 0.215, 23.272], [2.948, 5.627, 21.007], [8.447, 5.761, 17.432], [7.485, 3.314, 17.925], [6.598, 5.186, 17.74], [7.384, 1.089, 13.792], [4.603, 4.499, 21.69], [2.67, 9.571, 19.568], [1.157, 9.306, 23.756], [9.905, 8.194, 23.469], [6.402, 0.219, 23.273], [1.153, 0.177, 25.226], [4.657, 4.057, 23.756], [2.903, 5.465, 23.272], [8.426, 1.457, 20.887], [4.555, 6.951, 20.904], [6.407, 6.72, 24.858], [6.401, 5.468, 23.271], [6.154, 5.798, 21.234], [9.827, 4.023, 19.686], [9.863, 7.081, 19.581], [4.657, 0.177, 25.229], [8.076, 4.297, 21.622], [6.408, 8.193, 23.47], [4.686, 9.968, 21.531], [9.894, 5.469, 23.272], [1.4, 2.935, 19.985], [7.622, 3.092, 19.978], [9.906, 2.944, 23.469], [2.907, 1.47, 24.856], [1.174, 8.203, 19.86], [4.656, 5.426, 25.228], [1.199, 6.716, 21.267], [8.283, 9.415, 21.532], [1.185, 4.241, 21.601], [2.57, 4.488, 19.35], [6.305, 7.403, 15.126], [7.663, 8.008, 14.045], [8.018, 8.12, 19.735], [0.459, 0.037, 17.727], [2.873, 6.19, 15.49], [6.455, 5.716, 15.542], [4.605, 8.324, 18.81], [0.99, 1.52, 21.392], [8.408, 2.691, 13.4], [3.575, 8.81, 16.505], [10.249, 9.867, 19.483], [10.17, 8.16, 12.93], [4.678, 0.367, 17.781], [3.127, 1.184, 14.957], [2.039, 0.366, 16.979], [0.703, 5.538, 17.301], [4.734, 5.989, 17.7], [2.343, 2.806, 15.224], [3.06, 3.635, 16.677], [5.573, 9.898, 12.674], [8.67, 3.476, 14.946], [6.712, 9.483, 19.611], [9.674, 3.601, 17.098], [0.751, 8.606, 17.676], [3.913, 10.491, 16.302], [6.321, 8.22, 16.627], [8.11, 6.83, 21.205], [6.7, 6.979, 19.199]]}, "run_times": ["melt and quench of 2 cells with the learned potential PET-MAD, 64 runs (173 atoms): 2,351 to 5,609 s each on 4 vCPUs (AMD EPYC, Intel Xeon).", "r²SCAN relaxation, 127 runs (173 atoms): 161 to 933 s each on 16 vCPUs (AMD EPYC, Intel Xeon).", "HSE06 single point, 4 runs (173 atoms): 524 to 1,061 s each on 16 vCPUs (AMD EPYC, Intel Xeon)."]}